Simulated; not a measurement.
{"formula": "La2BiAs", "space_group": "P6_3/mmc", "property": "band gap", "method": {"name": "HSE06, without phonons or spin–orbit coupling, but for the values that name the coupling", "program": "dft", "known_error": "In our tests HSE06 closed several narrow gaps, of up to 0.3 eV, and an optical one of 0.75 eV. A zero can also be false where the real crystal has a lower symmetry."}, "caution": "The crystal's structure or ground state is in some doubt; see the notes after the results.", "values": {"band_gap_eV": 0.0, "band_gap_with_spin_orbit_eV": 0.0}, "structure": {"cell": {"a": 4.492, "c": 15.217}, "sites": [["La", "4f", "1/3", "2/3", 0.6132], ["Bi", "2c", "1/3", "2/3", 0.25], ["As", "2a", 0, 0, 0]], "relaxed_in": "r²SCAN+rVV10", "starting_structure": "a calculated one from the Alexandria database"}, "ground_state": {"method": "r²SCAN+rVV10", "program": "dft", "energy_above_hull_meV_per_atom": 86, "band_gap_eV": 0.0, "band_gap_with_spin_orbit_eV": 0.0, "magnetic_order": "none"}, "notes_on_the_results": {"notes": ["The valence and conduction bands overlap, by at least 0.50 eV.", "When HSE06 is made self-consistent with spin–orbit coupling, any gap is still under 0.05 eV.", "The remaining notes are on the crystal's structure and ground state.", "Another structure of this formula, one from Alexandria in space group R-3m, lies 63 meV per atom below the crystal.", "Spin–orbit coupling takes the ground state's density of states at the Fermi level from 0.12 to 0.20 per eV per atom."]}, "run_times": {"this_property": ["HSE06 single point (8 atoms, 72 k-points): 25 s on 16 vCPUs (Intel Xeon).", "HSE06+SOC single point (8 atoms, 72 k-points): 4.3 min on 16 vCPUs (Intel Xeon).", "Together these used 75 vCPU-minutes."]}}